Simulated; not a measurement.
{"formula": "Ir2NiSi", "space_group": "I4/mcm", "property": "relaxed structure and formation energy", "method": {"name": "r²SCAN", "program": "our DFT code", "known_error": "On magnetic metals in our tests, it missed measured formation enthalpies by 0.08 eV per atom and volumes by 2% on average. Its competing phases and elements may have used any of our builds. Put on one zero, their energies agreed within 0.13 meV per atom in nine of ten, but about one magnetic run in fifty ended in another state."}, "notes": ["A learned potential took the relaxation's first steps, and DFT finished it. No distortion of lower symmetry was looked for, except any that an order of spins or orbitals brings, so the crystal may be unstable against one.", "The values with spin–orbit coupling rest on a further run, with no atom moved and the spins started along c. All the others leave it out. In our tests on six compounds, our DFT code and VASP differed by 0.01 eV per atom on average in the coupling's effect on the formation energy.", "The hull is built from a list of measured and predicted phases of these elements, in the same method. Most of those were relaxed by a learned potential and then loosely by DFT, which in a few left the potential's cell as it was.", "In our tests the cohesive energies of 22 transition metals missed by 0.4 eV per atom on average, and a compound carries its elements' errors in proportion.", "The states at the Fermi level are averaged over about 0.1 eV.", "The formation energy is relative to fcc Ir, ferromagnetic fcc Ni and diamond Si.", "Our list of phases has no other structure of this formula, so none was compared."], "caution": "Some of these results are doubtful; see the notes after them.", "values": {"formation_energy_eV_per_atom": -0.434, "energy_above_hull_meV_per_atom": 2, "cohesive_energy_eV_per_atom": 6.33, "band_gap_eV": 0.0, "states_at_fermi_level_per_eV_per_atom": 0.43, "unenhanced_sommerfeld_coefficient_mJ_per_K2_per_mol_of_atoms": 1.01, "density_g_per_cm3": 15.12, "volume_Å3_per_atom": 12.93, "magnetic_order": "ferromagnetic", "kind_of_order_is_decided_in_this_method": true, "net_moment_μB_per_formula_unit": 0.52, "formation_energy_with_spin_orbit_eV_per_atom": -0.419, "band_gap_with_spin_orbit_eV": 0.0, "states_at_fermi_level_with_spin_orbit_per_eV_per_atom": 0.46, "dimensions_of_bonding": 3, "is_polar": false, "nearest_neighbours_Å": {"Ir–Si": 2.35, "Ni–Si": 2.61}, "neighbours": {"Ir": "4 Si (2 at 2.35 and 2 at 2.99 Å, the nearest two 108° apart), 4 Ni at 2.69 Å and 5 Ir (4 at 2.69 and 1 at 2.78 Å)", "Ni": "4 Si at 2.61 Å and 8 Ir at 2.69 Å [distorted cuboctahedron]", "Si": "8 Ir (4 at 2.35 and 4 at 2.99 Å) and 4 Ni at 2.61 Å [distorted cuboctahedron]"}, "shortest_distances_of_other_pairs_Å": {"Ni–Ni": 3.69, "Si–Si": 3.69}, "lowest_mixture_of_other_formulas": [{"formula": "NiIrSi", "space_group": "F-43m", "share_of_atoms": 0.75, "formation_energy_eV_per_atom": -0.581, "structure_is_from": "OQMD"}, {"formula": "Ir", "share_of_atoms": 0.25}], "energy_above_that_mixture_meV_per_atom": 2}, "structure": {"cell": {"a": 5.223, "c": 7.585}, "sites": [["Ir", "8h", 0.1878, 0.6878, 0], ["Ni", "4a", 0, 0, 0.25], ["Si", "4b", 0, 0.5, 0.25]], "relaxed_in": "r²SCAN", "before_relaxation": {"source": "a calculated one, made by putting other elements into a structure from the Materials Project or the Crystallography Open Database and relaxing it with the learned potential PET-OMat", "space_group": "I4/mcm", "cell": {"a": 5.257, "c": 7.677}, "sites": [["Ir", "8h", 0.1871, 0.6871, 0], ["Ni", "4a", 0, 0, 0.25], ["Si", "4b", 0, 0.5, 0.25]]}}, "notes_on_the_results": {"notes": ["The relaxed crystal is itself among the listed phases, one from our own calculations.", "DFT often gives a metal weak moments that the real one lacks, so this one's may not be real."]}, "run_times": {"relaxation_and_ground_state": ["Our DFT code, r²SCAN single point, 9 runs (8 atoms): from 6 s (7×7×7 k-mesh, light settings) to 41 s (10×10×10 k-mesh, spin-polarised) on 4 vCPUs (AMD EPYC), summing to 2.3 min.", "Our DFT code, r²SCAN single point (16 atoms, 256 k-points, spin-polarised, light settings): 20 s on 16 vCPUs (AMD EPYC).", "Our DFT code, r²SCAN relaxation (8 atoms, 7×7×7 k-mesh, spin-polarised, 6 steps): 11 s on 16 vCPUs (AMD EPYC).", "Our DFT code, r²SCAN single point, 2 runs (16 atoms, 150 k-points, spin-polarised, light settings): 26 to 31 s each on 4 vCPUs (AMD EPYC).", "Our DFT code, r²SCAN single point, 3 runs (spin-polarised, light settings): from 24 s (16 atoms, 216 k-points) to 1.8 min (32 atoms, 108 k-points) on 16 vCPUs (AMD EPYC), summing to 2.7 min.", "Our DFT code, r²SCAN single point with band energies (8 atoms, 10×10×10 k-mesh, bands at 200 k-points, spin-polarised): 16 s on 16 vCPUs (AMD EPYC).", "Our DFT code, r²SCAN single point with density of states (8 atoms, 6×6×6 k-mesh, 12×12×12 k-mesh for the density of states, spin-polarised): 7 s on 16 vCPUs (AMD EPYC).", "Our DFT code, r²SCAN+SOC single point with density of states (8 atoms, 6×6×6 k-mesh, 12×12×12 k-mesh for the density of states): 22 s on 16 vCPUs (AMD EPYC).", "Together these used 76 vCPU-minutes."]}}